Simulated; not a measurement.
{"formula": "Cs4CuAgAs2", "space_group": "C2/m", "property": "lattice thermal conductivity", "of": {"temperature_K": 600}, "method": {"name": "the phonons' Boltzmann equation with three-phonon, four-phonon and isotope scattering, and wave-like tunnelling between branches, on forces from r²SCAN+rVV10", "program": "The DFT code, phono3py 4.13 and FourPhonon 1.3, with our own scripts for the force constants", "known_error": "In our tests near 300 K, some in PBEsol, crystals that were too anharmonic for this method or had imaginary modes came out at 0.3 to 4 times the measured value."}, "notes": ["Cu and Ag are ordered here on sites with like surroundings, over which a real sample may mix them at random. The conductivity is the ordered model's. Scattering by disorder is left out, so the disordered alloy's may be several times lower, above all where it mixes unlike masses.", "Wavevectors q are in the reciprocal axes of the conventional cell.", "The remaining notes are on the crystal's structure and ground state.", "The gap in r²SCAN+rVV10 is typically 20 to 30% too narrow, by our tests."], "caution": "Some of these results are doubtful; see the notes after them.", "values": {"conductivity_W_per_m_K": null}, "structure": {"cell": {"a": 7.855, "b": 11.091, "c": 6.358, "beta": 91.26}, "sites": [["Cs", "8j", 0.1497, 0.3306, 0.251], ["Cu", "2a", 0, 0, 0], ["Ag", "2c", 0, 0, 0.5], ["As", "4i", 0.2325, 0, 0.2322]], "relaxed_in": "r²SCAN+rVV10", "starting_structure": "a calculated one from the Open Quantum Materials Database"}, "ground_state": {"method": "r²SCAN+rVV10", "program": "dft", "energy_above_hull_meV_per_atom": 2, "magnetic_order": "none"}, "notes_on_the_results": {"notes": ["The conductivity isn't settled, since in displacements as large as thermal motion's at 600 K the cubic forces are 38.1% of the harmonic ones, and we trust force constants of the lattice at rest only up to 30%. The fitted force constants give no imaginary phonon.", "Its phonons' widths are on average 13.0% of their frequencies, where we trust this perturbation theory only up to 8%. Without four-phonon scattering, whose calculated rates are unsure once they are so high, the mean width would be 6.9%. The solution itself came to 0.39 W/(m K), as a mean over directions. That and the figures below may be far off, and count as no values. In our tests, crystals that were too anharmonic mostly came out at 0.4 to 0.9 times their measured conductivities, but CuI at 4 times. The force constants were fitted to the forces in 178 randomly displaced supercells, with Born charges found by perturbation theory with r²SCAN.", "By direction, the solution came to 0.38 W/(m K) along a, 0.37 along b and 0.41 along c.", "The heat capacity is 1.19 MJ/(m³ K). In displacements as large as classical thermal motion's, the cubic forces are 38% of the harmonic ones. The strongest bonds set that figure, which says little of a loosely held atom. Over all the modes, most of which carry little heat, the phonons' widths are on average 13.0% of their frequencies, and would be 6.9% without four-phonon scattering. Four-phonon collisions make 28% of the scattering of those that carry the heat.", "Half of the heat is carried by phonons below 25 cm⁻¹, and nine tenths below 64, in a spectrum that reaches 272 and whose widest gap runs from 220 to 264. Half is carried by free paths of over 3.4 nm, in modes that hold 2.0% of the heat capacity. Half is carried by phonons that are faster than 1.5 km/s, and half by those that live longer than 2.1 ps. These medians follow whichever modes still carry the heat, so more scattering can raise them.", "By frequency, in steps of 10 cm⁻¹ from zero, the shares of the heat are 8, 28, 26, 12, 7, 6, 7 and 3%, with 3% above 80. By branch, counted from the lowest at each wavevector, the first 6 carry 24, 27, 21, 3, 3 and 2%, and the other 18 together 22%.", "These are the 8 modes with the largest shares of the heat on this mesh of 1,386 wavevectors, each with its number of equivalent wavevectors, its frequency, speed and lifetime, and their joint share: branch 3 at q = (0, 1/7, 0), ×2, 12 cm⁻¹, 2.9 km/s, 16 ps, 1.9%; branch 3 at q = (1/9, 0, 0), ×2, 12 cm⁻¹, 2.5 km/s, 15 ps, 1.7%; branch 2 at q = (1/9, 1/7, 0), ×4, 10 cm⁻¹, 1.8 km/s, 14 ps, 1.2%; branch 2 at q = (0, 0, 1/11), ×2, 9 cm⁻¹, 2.0 km/s, 17 ps, 1.1%; branch 2 at q = (1/9, 1/7, −1/11), ×4, 13 cm⁻¹, 2.2 km/s, 8.9 ps, 1.1%; branch 1 at q = (1/9, 1/7, 0), ×4, 10 cm⁻¹, 1.9 km/s, 11 ps, 1.1%; branch 3 at q = (0, 1/7, 1/11), ×4, 15 cm⁻¹, 2.4 km/s, 6.8 ps, 1.1%; branch 2 at q = (1/9, 0, 0), ×2, 9 cm⁻¹, 1.9 km/s, 17 ps, 1.1%. The modes nearest Γ also stand for the longer waves that the mesh misses, so their shares, and those of the lowest frequencies, depend on the mesh. The four-phonon rates are sampled at random, so the lifetime and share of a mode that is scattered mostly that way can be far off.", "It would be 29% higher without four-phonon scattering, the same with one isotope of each element, and the same by relaxation times, which treat every collision as resisting the flow. Tunnelling between modes gives 38% of it, or 0.15 W/(m K), which is left out of the shares of the heat above. Our own correction for the longest sound waves, which phono3py's mesh samples poorly, gives 5% of the conductivity. In grains of 100 nm, whose walls scatter every phonon, it is 0.37 W/(m K), or 95% as much. That includes 0.15 W/(m K) of tunnelling, which was calculated again with the walls' scattering added to the modes' widths. Of the heat in those grains, tunnelling aside, half is carried below 27 cm⁻¹ and nine tenths below 65, and the lowest three branches carry 69%. With tunnelling, the conductivity within such a grain is 0.36 W/(m K) along a, 0.35 along b and 0.40 along c. Tunnelling isn't calculated again for the mean values without four-phonon scattering and with one isotope of each element, but is held at 0.15 W/(m K).", "By the fitted force constants, the lowest optical mode at Γ is 39 cm⁻¹, moving the atoms mostly along b, with 91% of its kinetic energy on Cs; and the lowest mode of the waves that double the cell, at q = (1/2, 1/2, 1/2), is 24 cm⁻¹, with 40% of its kinetic energy on Cs, 37% on As and 23% on Cu. Under 40 cm⁻¹ the fit can be off by tens of cm⁻¹, and can hide a weak instability. A mode can be low because its atoms are heavy, so these shares needn't show which atom is held most loosely.", "At 600 K its phonons are strongly damped. Heat then also shifts their frequencies, which is left out, and can change the value by a third or more.", "A separate calculation of its harmonic spectrum, by frozen waves, found no imaginary mode at its own wavevectors."]}, "run_times": {"this_property": ["Drawing of randomly displaced supercells: 2 s on 4 vCPUs (AMD EPYC).", "r²SCAN+rVV10 single point, 152 runs: from 9 s (24 atoms, 12 k-points) to 54 s (40 atoms, 16 k-points) on 16 vCPUs, summing to 50 min.", "r²SCAN+rVV10 single point, 30 runs (24 atoms): from 28 s (2×2×2 k-mesh) to 46 s (9 k-points) on 4 vCPUs (Intel Xeon), summing to 18 min.", "r²SCAN DFPT permittivity and Born charges with their ground state (8 atoms, 80 k-points, further k-points of its own for the field's response): 20 s on 16 vCPUs (AMD EPYC).", "phono3py and FourPhonon, phonon Boltzmann transport with three-phonon scattering and randomly sampled four-phonon processes, after a fit of force constants to given forces (8 atoms, 1,386 three-phonon q-points): 6.7 min on 16 vCPUs (AMD EPYC).", "Together these used 17 vCPU-hours."]}}